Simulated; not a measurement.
{"material": "amorphous Sc₀.₆Ca₀.₄O₁.₃ on 4H-SiC", "family": "amorphous insulators on GaN and silicon carbide", "design": {"channel": "4H-SiC", "host": "Sc", "guest": "Ca", "share": 0.4, "nitrogen": 0}, "what": "one cell of amorphous Sc₀.₆Ca₀.₄O₁.₃", "formula": "Ca19Sc28O61", "method": "Quenched from the melt with the learned potential PET-MAD, which also gave the vibrations, and relaxed with its cell in r²SCAN (our DFT code). The gap with vibrations is from one snapshot, so its difference from the gap at rest is noisy. A gap is at Γ. It passes over one filled level for every 20 anions, and up to as many empty ones that are spread over fewer than ten atoms. Our DFT code is version 0.2.0, and VASP is version 6.6.1, in our patched build r10. PET-MAD gives forces in two ways, as the gradient of its energy and by a quicker direct prediction, which needn't agree with it. This cell was quenched with the gradient, and the glasses in the method's own check against measurements with the direct forces. The optical permittivity is from r²SCAN in VASP.", "check_against_measurements": {"summary": "Barriers for holes were compared with 18 photoemission values from three groups, mostly of simple oxides on GaN. A change of insulator within one group's values was 0.63 eV off, against 1.03 eV for predicting no change, but among the metal oxides alone it was hardly better than predicting no change. Barriers for electrons failed the same check (1.6 eV off, no better than no change), and oxynitrides, the interface's own dipole and the other properties are unchecked.", "properties": {"barrier for holes": {"bar": "missed, with an error in a change of 0.63 eV, where 0.5 was allowed and predicting no change gives 1.03", "least_change_taken_as_resolved": "0.65 eV"}}, "failed": {"barrier for electrons": "an error in a change of 1.63 eV, against a bar of 0.50 and 1.60 for predicting no change"}}, "known_limit": "Against 12 measured cases on GaN and SiC, ten of this method's conduction edges were within about 0.8 eV, as often high as low. MgO's was about 3 eV too low, and that of an oxide of Al and Ti 1.5 eV too high. So a change in the barrier for electrons between insulators was no better than predicting none.", "caveats": ["By our own rule, a cell is partly crystallised if its cations' strongest Bragg peak is over half a perfect crystal's. Glassy ones have 0.15 to 0.4 of it, and some lie between.", "The hybrid's gaps of these glasses can miss those of real films by about 2 eV either way. Silica's is 9.9 eV against a measured 8.9 (Afanas'ev and Stesmans, 2000), and MgO's barriers on GaN are 2.3 eV for holes and 0.1 for electrons, against a measured 1.2 and 2.8 (Supardan and colleagues, 2019)."], "quench_ps": 14.1, "partly_crystallised": false, "density_g_cm3": 3.354, "optical_permittivity_zz": 3.761, "gap_ev": {"r2scan": 4.133, "hse06": 5.148, "dielectric_dependent_pbe0": 6.025, "dielectric_dependent_pbe0_with_vibrations": 5.63}, "cations": {"Ca": {"anions_around": 5.684, "median_bond_angstrom": 2.349}, "Sc": {"anions_around": 5.464, "median_bond_angstrom": 2.084}}, "largest_force_left_ev_angstrom": 0.032, "structure_from_learned_potential": {"lattice_angstrom": [[11.42, 0.0, 0.0], [0.0, 11.42, 0.0], [0.0, 0.0, 11.42]], "sites_fractional": [["O", 0.1127, 0.8796, 0.7196], ["O", 0.1795, 0.9733, 0.4605], ["Ca", 0.7867, 0.7864, 0.9165], ["O", 0.1573, 0.7213, 0.5102], ["O", 0.5633, 0.6877, 0.3377], ["Sc", 0.5033, 0.3826, 0.5632], ["O", 0.3133, 0.3536, 0.9437], ["Sc", 0.7838, 0.6461, 0.1572], ["O", 0.198, 0.4685, 0.6136], ["Ca", 0.5293, 0.9615, 0.9606], ["O", 0.9293, 0.8171, 0.5165], ["Sc", 0.0855, 0.7673, 0.873], ["O", 0.6645, 0.3581, 0.6485], ["Sc", 0.5671, 0.67, 0.9893], ["O", 0.7325, 0.9896, 0.9886], ["Sc", 0.6284, 0.1665, 0.6408], ["O", 0.0898, 0.4034, 0.1199], ["Sc", 0.0444, 0.9478, 0.5675], ["Sc", 0.9876, 0.3944, 0.2594], ["O", 0.2266, 0.6882, 0.8063], ["O", 0.4077, 0.1162, 0.991], ["O", 0.3912, 0.8868, 0.634], ["Sc", 0.7816, 0.054, 0.8324], ["Ca", 0.3167, 0.5059, 0.7766], ["Sc", 0.7767, 0.9192, 0.4813], ["Ca", 0.9895, 0.5131, 0.9741], ["O", 0.8803, 0.7753, 0.0893], ["O", 0.0814, 0.7549, 0.2777], ["Sc", 0.4588, 0.5591, 0.2834], ["O", 0.6111, 0.4691, 0.1946], ["Sc", 0.2268, 0.8346, 0.3526], ["Sc", 0.9249, 0.2926, 0.8018], ["Sc", 0.4872, 0.825, 0.2035], ["Ca", 0.5495, 0.049, 0.3631], ["Ca", 0.5877, 0.8906, 0.6982], ["O", 0.466, 0.5657, 0.8951], ["O", 0.5901, 0.3267, 0.9772], ["O", 0.447, 0.3625, 0.7282], ["O", 0.6493, 0.7702, 0.1225], ["Ca", 0.1725, 0.2805, 0.6303], ["O", 0.2856, 0.1736, 0.213], ["O", 0.0271, 0.218, 0.2778], ["Sc", 0.2573, 0.7759, 0.6575], ["Ca", 0.4702, 0.7697, 0.4888], ["O", 0.5322, 0.2373, 0.2858], ["O", 0.9117, 0.0384, 0.4711], ["O", 0.9442, 0.3506, 0.6231], ["Ca", 0.3099, 0.7157, 0.9859], ["Ca", 0.8534, 0.1231, 0.303], ["O", 0.8004, 0.1708, 0.6923], ["Ca", 0.6182, 0.4395, 0.8225], ["O", 0.6481, 0.4686, 0.4442], ["O", 0.1238, 0.9082, 0.9818], ["Ca", 0.4522, 0.4438, 0.0501], ["O", 0.8692, 0.4862, 0.1571], ["O", 0.1221, 0.6688, 0.0282], ["O", 0.8584, 0.5767, 0.5437], ["O", 0.6427, 0.0187, 0.545], ["Sc", 0.3965, 0.2284, 0.8519], ["Sc", 0.75, 0.9196, 0.151], ["O", 0.8276, 0.3813, 0.9094], ["Sc", 0.2709, 0.0269, 0.0824], ["O", 0.7166, 0.5818, 0.9882], ["O", 0.5912, 0.0808, 0.7882], ["Sc", 0.9911, 0.6791, 0.4101], ["O", 0.33, 0.4151, 0.2033], ["Sc", 0.7366, 0.4004, 0.0575], ["Ca", 0.8427, 0.7332, 0.6649], ["O", 0.0518, 0.1179, 0.6415], ["Sc", 0.7055, 0.6398, 0.4329], ["Sc", 0.9114, 0.1841, 0.5627], ["O", 0.3153, 0.6634, 0.3354], ["O", 0.7966, 0.9027, 0.7532], ["Sc", 0.2255, 0.2973, 0.0839], ["O", 0.1772, 0.9595, 0.2233], ["Ca", 0.3351, 0.0674, 0.5727], ["Ca", 0.1788, 0.5808, 0.2014], ["O", 0.7313, 0.9632, 0.3253], ["Ca", 0.1209, 0.0597, 0.8314], ["O", 0.4001, 0.4456, 0.4273], ["Ca", 0.0289, 0.5255, 0.6806], ["O", 0.4371, 0.6449, 0.1239], ["O", 0.8079, 0.2832, 0.4238], ["O", 0.9213, 0.9939, 0.1656], ["O", 0.674, 0.7693, 0.5497], ["Sc", 0.7931, 0.4126, 0.545], ["O", 0.1566, 0.1501, 0.0161], ["O", 0.494, 0.2134, 0.5272], ["Sc", 0.1624, 0.1121, 0.3284], ["O", 0.3694, 0.6397, 0.6005], ["O", 0.4074, 0.8978, 0.3498], ["O", 0.3787, 0.8767, 0.0687], ["O", 0.9472, 0.6702, 0.8223], ["Sc", 0.3654, 0.292, 0.3314], ["O", 0.2838, 0.1556, 0.7442], ["O", 0.0646, 0.5165, 0.3581], ["Ca", 0.9686, 0.1575, 0.0697], ["O", 0.5882, 0.7937, 0.8716], ["O", 0.9345, 0.1339, 0.8817], ["Ca", 0.5766, 0.1716, 0.0994], ["O", 0.8297, 0.6816, 0.3237], ["O", 0.5701, 0.984, 0.1686], ["O", 0.7596, 0.258, 0.1715], ["Sc", 0.2621, 0.5652, 0.4867], ["O", 0.2499, 0.2127, 0.4459], ["Sc", 0.6676, 0.3456, 0.3066], ["Sc", 0.0366, 0.8608, 0.1363], ["O", 0.0597, 0.396, 0.8258]]}, "structure_after_r2scan": {"lattice_angstrom": [[11.325, 0.063, -0.109], [0.063, 11.327, 0.021], [-0.109, 0.021, 11.563]], "sites_fractional": [["O", 0.1149, 0.8782, 0.7177], ["O", 0.1788, 0.9745, 0.4558], ["Ca", 0.7876, 0.786, 0.9182], ["O", 0.1589, 0.7233, 0.5098], ["O", 0.5644, 0.6902, 0.3352], ["Sc", 0.5007, 0.3902, 0.5666], ["O", 0.3141, 0.353, 0.9439], ["Sc", 0.7792, 0.642, 0.1598], ["O", 0.1961, 0.4676, 0.614], ["Ca", 0.5326, 0.9625, 0.9621], ["O", 0.9288, 0.8164, 0.5167], ["Sc", 0.0844, 0.7712, 0.8681], ["O", 0.6647, 0.3661, 0.6484], ["Sc", 0.5647, 0.6724, 0.9883], ["O", 0.7361, 0.9883, 0.9888], ["Sc", 0.6236, 0.1701, 0.6422], ["O", 0.0945, 0.4104, 0.1207], ["Sc", 0.0468, 0.9467, 0.5644], ["Sc", 0.9938, 0.3946, 0.2569], ["O", 0.2232, 0.6828, 0.806], ["O", 0.4078, 0.1159, 0.9913], ["O", 0.3905, 0.8834, 0.6304], ["Sc", 0.7799, 0.0553, 0.8335], ["Ca", 0.3122, 0.4987, 0.7817], ["Sc", 0.7744, 0.9212, 0.4828], ["Ca", 0.9859, 0.5178, 0.9764], ["O", 0.8778, 0.7704, 0.0926], ["O", 0.0813, 0.7532, 0.278], ["Sc", 0.46, 0.5579, 0.2839], ["O", 0.6144, 0.4703, 0.1937], ["Sc", 0.2274, 0.8354, 0.3511], ["Sc", 0.9235, 0.2951, 0.8038], ["Sc", 0.4873, 0.8243, 0.2023], ["Ca", 0.5494, 0.0474, 0.3611], ["Ca", 0.5859, 0.8911, 0.6984], ["O", 0.4607, 0.5677, 0.898], ["O", 0.5873, 0.3252, 0.9785], ["O", 0.4504, 0.3617, 0.7312], ["O", 0.6467, 0.7701, 0.1215], ["Ca", 0.1718, 0.2783, 0.6215], ["O", 0.2913, 0.1712, 0.2121], ["O", 0.0295, 0.216, 0.2689], ["Sc", 0.2597, 0.7693, 0.6578], ["Ca", 0.4672, 0.7657, 0.4863], ["O", 0.5353, 0.2394, 0.2907], ["O", 0.9093, 0.0391, 0.4737], ["O", 0.9448, 0.3501, 0.6271], ["Ca", 0.3085, 0.7145, 0.9838], ["Ca", 0.8573, 0.1213, 0.3039], ["O", 0.797, 0.1727, 0.6943], ["Ca", 0.6191, 0.44, 0.8254], ["O", 0.6477, 0.4709, 0.4415], ["O", 0.1188, 0.9114, 0.9766], ["Ca", 0.4518, 0.4459, 0.0508], ["O", 0.8698, 0.4824, 0.158], ["O", 0.1196, 0.6781, 0.0313], ["O", 0.8596, 0.5781, 0.5451], ["O", 0.64, 0.0228, 0.5456], ["Sc", 0.4009, 0.2272, 0.8522], ["Sc", 0.7524, 0.918, 0.1521], ["O", 0.823, 0.38, 0.9104], ["Sc", 0.2726, 0.027, 0.0813], ["O", 0.714, 0.5799, 0.9901], ["O", 0.5866, 0.0844, 0.788], ["Sc", 0.9925, 0.679, 0.4093], ["O", 0.3345, 0.4147, 0.2035], ["Sc", 0.7358, 0.3963, 0.0586], ["Ca", 0.8428, 0.736, 0.6645], ["O", 0.0538, 0.1158, 0.6403], ["Sc", 0.7067, 0.6418, 0.4331], ["Sc", 0.9084, 0.1833, 0.5673], ["O", 0.3172, 0.6645, 0.3385], ["O", 0.7947, 0.9036, 0.7545], ["Sc", 0.2273, 0.2981, 0.0827], ["O", 0.18, 0.9556, 0.2183], ["Ca", 0.3355, 0.067, 0.5727], ["Ca", 0.1822, 0.583, 0.2016], ["O", 0.7323, 0.9614, 0.326], ["Ca", 0.1234, 0.0617, 0.8292], ["O", 0.3974, 0.4471, 0.4264], ["Ca", 0.0288, 0.5259, 0.6851], ["O", 0.4338, 0.6445, 0.126], ["O", 0.8129, 0.2843, 0.4249], ["O", 0.9225, 0.989, 0.1681], ["O", 0.6721, 0.7709, 0.5496], ["Sc", 0.7933, 0.4145, 0.5448], ["O", 0.1567, 0.1511, 0.0159], ["O", 0.4887, 0.2209, 0.528], ["Sc", 0.166, 0.1099, 0.3226], ["O", 0.3713, 0.633, 0.6], ["O", 0.4075, 0.8987, 0.347], ["O", 0.3812, 0.8753, 0.0629], ["O", 0.944, 0.6726, 0.824], ["Sc", 0.3673, 0.2919, 0.3342], ["O", 0.2864, 0.1567, 0.7422], ["O", 0.0721, 0.5158, 0.3598], ["Ca", 0.9677, 0.1485, 0.0673], ["O", 0.5885, 0.7947, 0.8705], ["O", 0.936, 0.1339, 0.8796], ["Ca", 0.5697, 0.1743, 0.1063], ["O", 0.8303, 0.6774, 0.3237], ["O", 0.5702, 0.9852, 0.1682], ["O", 0.7587, 0.2547, 0.1734], ["Sc", 0.2583, 0.5622, 0.4849], ["O", 0.2482, 0.2126, 0.442], ["Sc", 0.6723, 0.3459, 0.3071], ["Sc", 0.0392, 0.8523, 0.1314], ["O", 0.057, 0.4013, 0.8319]]}, "run_times": ["r²SCAN and HSE06 on the channel's crystal in our DFT code (8 atoms): 8 s on 16 vCPUs (Intel Xeon).", "melt and quench of the insulator on the channel with PET-MAD, 10 runs (279 atoms): 805 to 2,289 s each on 16 vCPUs (AMD EPYC, Intel Xeon).", "r²SCAN relaxation of the stack in our DFT code, 10 runs (375 atoms): 198 to 532 s each on 16 vCPUs (AMD EPYC, Intel Xeon).", "melt, quench and vibrations of the glass with PET-MAD, on its energy's gradient, 6 runs (108 atoms): 2,335 to 2,747 s each on 4 vCPUs (Intel Xeon).", "r²SCAN relaxation of the glass in our DFT code, 6 runs (108 atoms): 137 to 503 s each on 16 vCPUs (AMD EPYC, Intel Xeon).", "levels of the glass in our DFT code, once with HSE06 and twice with dielectric-dependent PBE0, 6 runs (108 atoms): 348 to 653 s each on 16 vCPUs (AMD EPYC, Intel Xeon)."]}